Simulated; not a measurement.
{"formula": "Cu17In2", "space_group": "R-3m", "property": "vacancy", "of": {"defect": "Cu vacancy", "charge": 0}, "method": {"name": "r²SCAN supercell, relaxed in a fixed cell", "program": "dft", "known_error": "In 25 pure metals the vacancy's energy was 0.3 eV from the measured one on average and up to 1.1 eV off; no alloy or metallic compound was checked, and of magnetic compounds only two oxides, whose O vacancies were 0.3 and 0.9 eV too high."}, "notes": ["An element's sites are numbered in the order in which the structure lists them."], "values": {"formation_energy_with_its_atom_put_in_its_element_eV": null, "element_as": null, "change_of_net_moment_muB": null}, "structure": {"cell": {"a": 8.29, "c": 12.389}, "sites": [["Cu", "6c", 0, 0, 0.0977], ["Cu", "9d", 0.5, 0, 0.5], ["Cu", "18f", 0.3035, 0, 0], ["Cu", "18h", 0.1659, 0.8341, 0.488], ["In", "6c", 0, 0, 0.3415]], "relaxed_in": "r²SCAN", "starting_structure": "a calculated one from the Alexandria database"}, "ground_state": {"method": "r²SCAN", "program": "dft", "energy_above_hull_meV_per_atom": 82, "magnetic_order": "none"}, "notes_on_the_results": {"notes": ["Its energy isn't settled. One Cu lies 6.3 Å away, about as far as the supercell reaches, yet its bond to one Cu, which is 5.2 Å from the defect, goes from 2.61 to 3.07 Å. So the distortion may be that of the defect and its copies together, and a lone one's may differ. In a supercell of 76 atoms that repeats every 10.4 Å, the calculation gave 0.58 eV for the vacancy on Cu1, against fcc Cu (space group Fm-3m). A lone vacancy's energy in this crystal may be very different, so nothing here counts as a value. A learned potential (PET-OMat) gave DFT its first guess."]}, "run_times": {"this_property": ["The learned potential PET-OMat, relaxations of a supercell with a vacancy (75 atoms, 4 defect positions): 81 s on 16 vCPUs (Intel Xeon).", "r²SCAN relaxation in a fixed cell, 7 runs (3×3×3 k-mesh): from 1.7 min (75 atoms, 10 steps) to 5.9 min (75 atoms, 4 steps) on 16 vCPUs, summing to 22 min.", "r²SCAN single point, 20 runs: from 15 s (19 atoms, 720 k-points) to 9.8 min (75 atoms, 180 k-points) on 16 vCPUs, summing to 62 min.", "r²SCAN single point (19 atoms, 108 k-points): 33 s on 4 vCPUs (Intel Xeon).", "Together these used 23 vCPU-hours.", "Its runs, timed or not, include those on the perfect crystal, but not any shared ones behind its element's energy."]}}